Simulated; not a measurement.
{"formula": "GdIn", "space_group": "Pmmm", "property": "Mössbauer parameters", "of": {"nucleus": "155Gd"}, "method": {"name": "r²SCAN", "program": "dft", "known_error": "In our tests its isomer shifts missed 17 measured ones by 0.02 mm/s on average, of a range of 0.7."}, "notes": ["The parameters are for atoms at rest. Velocities are for the γ ray of 86.5 keV. The coupling is eQVzz, for the ground level's tabulated quadrupole moment Q of +1270 mb (Stone, IAEA, INDC(NDS)-0833, 2021).", "The isomer shift is against a source in SmPd₃, from the density at the nucleus by a straight line that is fitted to the measured shifts of 17 sites. Thirteen of those sites are in closely related silicides, and none is in an oxide. In our tests on three metals, Vzz was 0.4 to 1.6 times the measured one.", "Spin–orbit coupling is left out, which can move the gradients at and beside Gd and In. In our tests it moved some heavy elements' by next to nothing, and Bi's in Bi₂Se₃ by over half.", "The gradients are those of the magnetic state, whose order, uneven filling of the orbitals or slight distortion can give a site a gradient or an asymmetry that the structure's symmetry forbids.", "Where the asymmetry is near 1, the signs and Vzz's axis say little.", "The remaining notes are on the crystal's structure and ground state.", "r²SCAN can choose the wrong magnetic order in a metal."], "values": {"sites": {"Gd": {"isomer_shift_mm_per_s": 0.39, "quadrupole_coupling_mm_per_s": 0.44, "Vzz_1e21_V_per_m2": 1.0, "asymmetry": 0.96, "Vzz_axis": "along c"}}}, "structure": {"cell": {"a": 3.412, "b": 3.481, "c": 4.53}, "sites": [["Gd", "1a", 0, 0, 0], ["In", "1h", 0.5, 0.5, 0.5]], "relaxed_in": "r²SCAN", "starting_structure": "a calculated one from the Materials Project"}, "ground_state": {"method": "r²SCAN", "program": "dft", "energy_above_hull_meV_per_atom": 0, "magnetic_order": "antiferromagnetic"}, "notes_on_the_results": {"notes": ["No hyperfine field is given, since in our tests at Eu and Gd its contact part was 3 to 8 times the whole measured field.", "The remaining notes are on the crystal's structure and ground state.", "The crystal's structure is within 0.1 Å of space group P4/mmm.", "The crystal's relaxation began in space group P4/mmm with 2 atoms in the primitive cell, and didn't keep that symmetry."]}, "run_times": {"this_property": ["r²SCAN single point with electric field gradients, 2 runs (4 atoms, spin-polarised): 45 s (3,672 k-points) and 98 s (9,504 k-points) on 16 vCPUs (AMD EPYC)."]}}